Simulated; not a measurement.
{"formula": "KCdGeAs2", "space_group": "P-1", "property": "band gap", "method": {"name": "HSE06, without phonons or spin–orbit coupling, but for the values that name the coupling", "program": "dft", "known_error": "In our tests on 150 semiconductors to which it gave 1 to 4 eV, HSE06 missed the measured gap by 0.3 eV on average, and was up to about 1 eV too narrow in ionic ones."}, "notes": ["Coordinates of k are in the reciprocal axes of the conventional cell."], "structure": {"cell": {"a": 7.96, "b": 8.376, "c": 8.704, "alpha": 71.16, "beta": 75.23, "gamma": 73.76}, "sites": [["K", "2i", 0.0442, 0.2299, 0.1777], ["K", "2i", 0.0601, 0.1942, 0.6899], ["Cd", "2i", 0.4749, 0.8286, 0.6664], ["Cd", "2i", 0.4934, 0.8987, 0.1855], ["Ge", "2i", 0.3397, 0.5515, 0.5268], ["Ge", "2i", 0.4537, 0.5857, 0.0995], ["As", "2i", 0.2494, 0.4444, 0.3333], ["As", "2i", 0.2577, 0.8704, 0.465], ["As", "2i", 0.2704, 0.4088, 0.8206], ["As", "2i", 0.291, 0.8725, 0.9666]], "relaxed_in": "r²SCAN+rVV10", "starting_structure": "a measured one from the Crystallography Open Database"}, "values": {"band_gap_eV": 1.33, "gap_type": "indirect", "valence_top_at": "zone-boundary point k = (0, 0.5, 0)", "conduction_bottom_at": "Γ", "least_direct_gap_eV": 1.44, "least_direct_gap_at": "Γ", "band_gap_with_spin_orbit_eV": 1.32}, "ground_state": {"method": "r²SCAN+rVV10", "program": "dft", "energy_above_hull_meV_per_atom": 0, "band_gap_eV": 1.03, "magnetic_order": "none"}, "notes_on_the_results": {"notes": ["The gap with spin–orbit coupling is HSE06's, less the 0.01 eV that the coupling takes from the gap in r²SCAN on this structure."]}, "run_times": {"this_property": ["HSE06 single point with band energies (20 atoms, 24 k-points, bands at 6 k-points): 35 s on 32 vCPUs (AMD EPYC).", "r²SCAN single point, 2 runs (20 atoms): 24 s (3×3×3 k-mesh) and 47 s (80 k-points) on 4 vCPUs.", "r²SCAN single point with band energies, 3 runs (20 atoms, 3×3×3 k-mesh): from 39 s (bands at 15 k-points) to 77 s (bands at 92 k-points) on 4 vCPUs, summing to 2.9 min.", "r²SCAN+SOC single point with band energies (20 atoms, 3×3×3 k-mesh, with a search for the band edges over many further k-points): 33 s on 16 vCPUs (AMD EPYC).", "Together these used 44 vCPU-minutes.", "Of these, the runs added for a study of the band edges with spin–orbit coupling (methods run: r²SCAN, r²SCAN+SOC) used 25 vCPU-minutes.", "A calculation may also rest on runs that weren't added for it."]}}